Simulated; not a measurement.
{"material": "amorphous Sc₀.₇Ga₀.₃O₁.₅ on GaN", "family": "amorphous insulators on GaN and silicon carbide", "design": {"channel": "GaN", "host": "Sc", "guest": "Ga", "share": 0.3, "nitrogen": 0}, "what": "one periodic stack of amorphous Sc₀.₇Ga₀.₃O₁.₅ and GaN(0001), with two interfaces", "formula": "Ga134Sc32H18N120O78", "method": "Quenched from the melt with the learned potential PET-MAD, and partly relaxed in r²SCAN with the channel's inner planes held. The barriers use this stack's line-up, HSE06 edges for the channel, and dielectric-dependent PBE0 edges for the vibrating glass. The channel is two mirrored halves, whose backs are capped with hydrogen and face each other across a gap.", "check_against_measurements": {"summary": "Barriers for holes were compared with 18 photoemission values from three groups, mostly of simple oxides on GaN. A change of insulator within one group's values was 0.63 eV off, against 1.03 eV for predicting no change, but among the metal oxides alone it was hardly better than predicting no change. Barriers for electrons failed the same check (1.6 eV off, no better than no change), and oxynitrides, the interface's own dipole and the other properties are unchecked.", "properties": {"barrier for holes": {"bar": "missed, with an error in a change of 0.63 eV, where 0.5 was allowed and predicting no change gives 1.03", "least_change_taken_as_resolved": "0.65 eV"}}, "failed": {"barrier for electrons": "an error in a change of 1.63 eV, against a bar of 0.50 and 1.60 for predicting no change"}}, "known_limit": "Against 12 measured cases on GaN and SiC, ten of this method's conduction edges were within about 0.8 eV, as often high as low. MgO's was about 3 eV too low, and that of an oxide of Al and Ti 1.5 eV too high. So a change in the barrier for electrons between insulators was no better than predicting none.", "caveats": ["By our own rule, a cell is partly crystallised if its cations' strongest Bragg peak is over half a perfect crystal's. Glassy ones have 0.15 to 0.4 of it, and some lie between.", "The hybrid's gaps of these glasses can miss those of real films by about 2 eV either way. Silica's is 9.9 eV against a measured 8.9 (Afanas'ev and Stesmans, 2000), and MgO's barriers on GaN are 2.3 eV for holes and 0.1 for electrons, against a measured 1.2 and 2.8 (Supardan and colleagues, 2019)."], "quench_ps": 13.8, "partly_crystallised": false, "strongest_bragg_peak_of_the_cations": 0.255, "barriers_ev": {"electrons": 1.425, "holes": 1.13}, "r2scan_gap_at_one_k_point_ev": 2.413, "largest_force_left_ev_angstrom": 0.091, "structure_from_learned_potential": {"lattice_angstrom": [[9.567, 5.524, 0.0], [-9.567, 5.524, 0.0], [0.0, 0.0, 46.494]], "sites_fractional": [["Ga", 0.9957, 0.4938, 0.6039], ["Ga", 0.1636, 0.8275, 0.6027], ["Ga", 0.999, 0.9953, 0.6029], ["Ga", 0.1635, 0.3268, 0.6047], ["Ga", 0.3297, 0.662, 0.6029], ["Ga", 0.3307, 0.1615, 0.6034], ["Ga", 0.4987, 0.4921, 0.6018], ["Ga", 0.6675, 0.8312, 0.6021], ["Ga", 0.5007, 0.9979, 0.6034], ["Ga", 0.6652, 0.328, 0.6041], ["Ga", 0.8325, 0.6623, 0.603], ["Ga", 0.8312, 0.1611, 0.6031], ["N", 0.1627, 0.6601, 0.5896], ["N", 0.332, 0.9954, 0.5898], ["N", 0.1657, 0.1629, 0.5896], ["N", 0.33, 0.4939, 0.59], ["N", 0.498, 0.83, 0.5897], ["N", 0.4985, 0.3257, 0.5894], ["N", 0.6655, 0.6623, 0.5893], ["N", 0.8335, 0.9972, 0.5892], ["N", 0.6665, 0.1636, 0.5895], ["N", 0.8305, 0.4939, 0.5896], ["N", 0.9988, 0.8296, 0.589], ["N", 0.9982, 0.3289, 0.59], ["Ga", 0.1659, 0.6657, 0.5476], ["Ga", 0.3333, 0.9996, 0.5478], ["Ga", 0.1667, 0.1665, 0.5478], ["Ga", 0.3324, 0.4989, 0.5478], ["Ga", 0.4996, 0.8332, 0.5476], ["Ga", 0.5001, 0.332, 0.5475], ["Ga", 0.6669, 0.6662, 0.5474], ["Ga", 0.8337, 1.0, 0.5474], ["Ga", 0.6668, 0.1666, 0.5477], ["Ga", 0.833, 0.499, 0.5478], ["Ga", 0.9999, 0.8329, 0.5474], ["Ga", 0.0, 0.3329, 0.548], ["N", 0.0, 0.5, 0.5338], ["N", 0.1667, 0.8333, 0.5338], ["N", 0.0, 0.0, 0.5338], ["N", 0.1667, 0.3333, 0.5338], ["N", 0.3333, 0.6667, 0.5338], ["N", 0.3333, 0.1667, 0.5338], ["N", 0.5, 0.5, 0.5338], ["N", 0.6667, 0.8333, 0.5338], ["N", 0.5, 0.0, 0.5338], ["N", 0.6667, 0.3333, 0.5338], ["N", 0.8333, 0.6667, 0.5338], ["N", 0.8333, 0.1667, 0.5338], ["Ga", 0.0, 0.5, 0.4917], ["Ga", 0.1667, 0.8333, 0.4917], ["Ga", 0.0, 0.0, 0.4917], ["Ga", 0.1667, 0.3333, 0.4917], ["Ga", 0.3333, 0.6667, 0.4917], ["Ga", 0.3333, 0.1667, 0.4917], ["Ga", 0.5, 0.5, 0.4917], ["Ga", 0.6667, 0.8333, 0.4917], ["Ga", 0.5, 0.0, 0.4917], ["Ga", 0.6667, 0.3333, 0.4917], ["Ga", 0.8333, 0.6667, 0.4917], ["Ga", 0.8333, 0.1667, 0.4917], ["N", 0.1667, 0.6667, 0.478], ["N", 0.3333, 1.0, 0.478], ["N", 0.1667, 0.1667, 0.478], ["N", 0.3333, 0.5, 0.478], ["N", 0.5, 0.8333, 0.478], ["N", 0.5, 0.3333, 0.478], ["N", 0.6667, 0.6667, 0.478], ["N", 0.8333, 1.0, 0.478], ["N", 0.6667, 0.1667, 0.478], ["N", 0.8333, 0.5, 0.478], ["N", 0.0, 0.8333, 0.478], ["N", 1.0, 0.3333, 0.478], ["Ga", 0.1667, 0.6667, 0.4359], ["Ga", 0.3333, 1.0, 0.4359], ["Ga", 0.1667, 0.1667, 0.4359], ["Ga", 0.3333, 0.5, 0.4359], ["Ga", 0.5, 0.8333, 0.4359], ["Ga", 0.5, 0.3333, 0.4359], ["Ga", 0.6667, 0.6667, 0.4359], ["Ga", 0.8333, 1.0, 0.4359], ["Ga", 0.6667, 0.1667, 0.4359], ["Ga", 0.8333, 0.5, 0.4359], ["Ga", 0.0, 0.8333, 0.4359], ["Ga", 1.0, 0.3333, 0.4359], ["N", 0.0, 0.5, 0.4221], ["N", 0.1667, 0.8333, 0.4221], ["N", 0.0, 0.0, 0.4221], ["N", 0.1667, 0.3333, 0.4221], ["N", 0.3333, 0.6667, 0.4221], ["N", 0.3333, 0.1667, 0.4221], ["N", 0.5, 0.5, 0.4221], ["N", 0.6667, 0.8333, 0.4221], ["N", 0.5, 0.0, 0.4221], ["N", 0.6667, 0.3333, 0.4221], ["N", 0.8333, 0.6667, 0.4221], ["N", 0.8333, 0.1667, 0.4221], ["Ga", 0.0, 0.5, 0.38], ["Ga", 0.1667, 0.8333, 0.38], ["Ga", 0.0, 0.0, 0.38], ["Ga", 0.1667, 0.3333, 0.38], ["Ga", 0.3333, 0.6667, 0.38], ["Ga", 0.3333, 0.1667, 0.38], ["Ga", 0.5, 0.5, 0.38], ["Ga", 0.6667, 0.8333, 0.38], ["Ga", 0.5, 0.0, 0.38], ["Ga", 0.6667, 0.3333, 0.38], ["Ga", 0.8333, 0.6667, 0.38], ["Ga", 0.8333, 0.1667, 0.38], ["N", 0.1667, 0.6667, 0.3663], ["N", 0.3333, 1.0, 0.3663], ["N", 0.1667, 0.1667, 0.3663], ["N", 0.3333, 0.5, 0.3663], ["N", 0.5, 0.8333, 0.3663], ["N", 0.5, 0.3333, 0.3663], ["N", 0.6667, 0.6667, 0.3663], ["N", 0.8333, 1.0, 0.3663], ["N", 0.6667, 0.1667, 0.3663], ["N", 0.8333, 0.5, 0.3663], ["N", 0.0, 0.8333, 0.3663], ["N", 1.0, 0.3333, 0.3663], ["H", 0.3333, 1.0, 0.3443], ["H", 0.1667, 0.1667, 0.3443], ["H", 0.3333, 0.5, 0.3443], ["H", 0.5, 0.8333, 0.3443], ["H", 0.6667, 0.6667, 0.3443], ["H", 0.6667, 0.1667, 0.3443], ["H", 0.8333, 0.5, 0.3443], ["H", 0.0, 0.8333, 0.3443], ["H", 1.0, 0.3333, 0.3443], ["Ga", 0.0077, 0.508, 0.9988], ["Ga", 0.1711, 0.8339, 0.001], ["Ga", 0.9982, 0.9984, 0.9987], ["Ga", 0.1716, 0.3395, 0.9995], ["Ga", 0.339, 0.6677, 0.0011], ["Ga", 0.3364, 0.1714, 0.0071], ["Ga", 0.505, 0.506, 0.9998], ["Ga", 0.6699, 0.8448, 0.9972], ["Ga", 0.5083, 0.0145, 0.9984], ["Ga", 0.676, 0.344, 0.9997], ["Ga", 0.8366, 0.6722, 0.0], ["Ga", 0.8365, 0.1783, 0.9983], ["N", 0.1734, 0.67, 0.0148], ["N", 0.3378, 0.0045, 0.0136], ["N", 0.1661, 0.1675, 0.0128], ["N", 0.3383, 0.5008, 0.0148], ["N", 0.504, 0.8432, 0.0123], ["N", 0.5049, 0.3383, 0.014], ["N", 0.6695, 0.677, 0.0128], ["N", 0.8366, 0.009, 0.0123], ["N", 0.6718, 0.1763, 0.0141], ["N", 0.8414, 0.5079, 0.014], ["N", 0.005, 0.8378, 0.0141], ["N", 0.0052, 0.3392, 0.0135], ["Ga", 0.1669, 0.6659, 0.056], ["Ga", 0.3342, 0.9986, 0.0564], ["Ga", 0.1644, 0.1665, 0.0561], ["Ga", 0.3338, 0.4999, 0.0561], ["Ga", 0.5014, 0.8349, 0.055], ["Ga", 0.5028, 0.3359, 0.0565], ["Ga", 0.6674, 0.669, 0.0552], ["Ga", 0.8334, 0.0013, 0.0548], ["Ga", 0.6679, 0.1679, 0.0556], ["Ga", 0.8353, 0.5013, 0.0556], ["Ga", 0.0004, 0.8337, 0.0557], ["Ga", 0.0002, 0.3342, 0.0553], ["N", 0.0, 0.5, 0.0696], ["N", 0.1667, 0.8333, 0.0696], ["N", 0.0, 0.0, 0.0696], ["N", 0.1667, 0.3333, 0.0696], ["N", 0.3333, 0.6667, 0.0696], ["N", 0.3333, 0.1667, 0.0696], ["N", 0.5, 0.5, 0.0696], ["N", 0.6667, 0.8333, 0.0696], ["N", 0.5, 0.0, 0.0696], ["N", 0.6667, 0.3333, 0.0696], ["N", 0.8333, 0.6667, 0.0696], ["N", 0.8333, 0.1667, 0.0696], ["Ga", 0.0, 0.5, 0.1117], ["Ga", 0.1667, 0.8333, 0.1117], ["Ga", 0.0, 0.0, 0.1117], ["Ga", 0.1667, 0.3333, 0.1117], ["Ga", 0.3333, 0.6667, 0.1117], ["Ga", 0.3333, 0.1667, 0.1117], ["Ga", 0.5, 0.5, 0.1117], ["Ga", 0.6667, 0.8333, 0.1117], ["Ga", 0.5, 0.0, 0.1117], ["Ga", 0.6667, 0.3333, 0.1117], ["Ga", 0.8333, 0.6667, 0.1117], ["Ga", 0.8333, 0.1667, 0.1117], ["N", 0.1667, 0.6667, 0.1255], ["N", 0.3333, 1.0, 0.1255], ["N", 0.1667, 0.1667, 0.1255], ["N", 0.3333, 0.5, 0.1255], ["N", 0.5, 0.8333, 0.1255], ["N", 0.5, 0.3333, 0.1255], ["N", 0.6667, 0.6667, 0.1255], ["N", 0.8333, 1.0, 0.1255], ["N", 0.6667, 0.1667, 0.1255], ["N", 0.8333, 0.5, 0.1255], ["N", 0.0, 0.8333, 0.1255], ["N", 1.0, 0.3333, 0.1255], ["Ga", 0.1667, 0.6667, 0.1676], ["Ga", 0.3333, 1.0, 0.1676], ["Ga", 0.1667, 0.1667, 0.1676], ["Ga", 0.3333, 0.5, 0.1676], ["Ga", 0.5, 0.8333, 0.1676], ["Ga", 0.5, 0.3333, 0.1676], ["Ga", 0.6667, 0.6667, 0.1676], ["Ga", 0.8333, 1.0, 0.1676], ["Ga", 0.6667, 0.1667, 0.1676], ["Ga", 0.8333, 0.5, 0.1676], ["Ga", 0.0, 0.8333, 0.1676], ["Ga", 1.0, 0.3333, 0.1676], ["N", 0.0, 0.5, 0.1813], ["N", 0.1667, 0.8333, 0.1813], ["N", 0.0, 0.0, 0.1813], ["N", 0.1667, 0.3333, 0.1813], ["N", 0.3333, 0.6667, 0.1813], ["N", 0.3333, 0.1667, 0.1813], ["N", 0.5, 0.5, 0.1813], ["N", 0.6667, 0.8333, 0.1813], ["N", 0.5, 0.0, 0.1813], ["N", 0.6667, 0.3333, 0.1813], ["N", 0.8333, 0.6667, 0.1813], ["N", 0.8333, 0.1667, 0.1813], ["Ga", 0.0, 0.5, 0.2234], ["Ga", 0.1667, 0.8333, 0.2234], ["Ga", 0.0, 0.0, 0.2234], ["Ga", 0.1667, 0.3333, 0.2234], ["Ga", 0.3333, 0.6667, 0.2234], ["Ga", 0.3333, 0.1667, 0.2234], ["Ga", 0.5, 0.5, 0.2234], ["Ga", 0.6667, 0.8333, 0.2234], ["Ga", 0.5, 0.0, 0.2234], ["Ga", 0.6667, 0.3333, 0.2234], ["Ga", 0.8333, 0.6667, 0.2234], ["Ga", 0.8333, 0.1667, 0.2234], ["N", 0.1667, 0.6667, 0.2372], ["N", 0.3333, 1.0, 0.2372], ["N", 0.1667, 0.1667, 0.2372], ["N", 0.3333, 0.5, 0.2372], ["N", 0.5, 0.8333, 0.2372], ["N", 0.5, 0.3333, 0.2372], ["N", 0.6667, 0.6667, 0.2372], ["N", 0.8333, 1.0, 0.2372], ["N", 0.6667, 0.1667, 0.2372], ["N", 0.8333, 0.5, 0.2372], ["N", 0.0, 0.8333, 0.2372], ["N", 1.0, 0.3333, 0.2372], ["H", 0.3333, 1.0, 0.2591], ["H", 0.1667, 0.1667, 0.2591], ["H", 0.3333, 0.5, 0.2591], ["H", 0.5, 0.8333, 0.2591], ["H", 0.6667, 0.6667, 0.2591], ["H", 0.6667, 0.1667, 0.2591], ["H", 0.8333, 0.5, 0.2591], ["H", 0.0, 0.8333, 0.2591], ["H", 1.0, 0.3333, 0.2591], ["O", 0.3551, 0.4967, 0.848], ["O", 0.2336, 0.3939, 0.745], ["O", 0.3357, 0.3195, 0.6903], ["Ga", 0.5556, 0.9377, 0.9362], ["O", 0.455, 0.7838, 0.7504], ["Sc", 0.4169, 0.4486, 0.7246], ["O", 0.1798, 0.3406, 0.9599], ["O", 0.6652, 0.3251, 0.6444], ["O", 0.3082, 0.8208, 0.6932], ["O", 0.575, 0.8366, 0.8054], ["Ga", 0.81, 0.9629, 0.6664], ["O", 0.4463, 0.5631, 0.7953], ["O", 0.9771, 0.9623, 0.9596], ["O", 0.6876, 0.3759, 0.961], ["O", 0.2695, 0.7297, 0.8027], ["Ga", 0.4432, 0.1319, 0.7335], ["O", 0.6676, 0.4953, 0.6921], ["O", 0.1309, 0.2906, 0.6439], ["O", 0.345, 0.6481, 0.9621], ["O", 0.8244, 0.0847, 0.8449], ["O", 0.9409, 0.7412, 0.7435], ["O", 0.6032, 0.3468, 0.9071], ["O", 0.7628, 0.8715, 0.7396], ["Sc", 0.1066, 0.7226, 0.8261], ["O", 0.5349, 0.0618, 0.9596], ["O", 0.1199, 0.7119, 0.9103], ["O", 0.4829, 0.6569, 0.699], ["Sc", 0.2025, 0.4525, 0.8747], ["Sc", 0.5953, 0.7297, 0.7704], ["Sc", 0.3503, 0.4849, 0.9365], ["Sc", 0.762, 0.6089, 0.8262], ["Sc", 0.1671, 0.6477, 0.6678], ["O", 0.5052, 0.0199, 0.6431], ["Sc", 0.7582, 0.6924, 0.7184], ["O", 0.9676, 0.1445, 0.915], ["Ga", 0.8516, 0.9763, 0.9355], ["O", 0.8901, 0.4341, 0.7427], ["O", 0.8887, 0.3546, 0.9024], ["Sc", 0.2014, 0.2159, 0.7635], ["Sc", 0.6764, 0.5255, 0.9353], ["O", 0.0363, 0.0058, 0.8532], ["Sc", 0.8244, 0.4962, 0.6696], ["O", 0.1959, 0.2394, 0.8065], ["O", 0.9676, 0.1161, 0.6889], ["Sc", 0.7536, 0.905, 0.8236], ["Sc", 0.0133, 0.8003, 0.9381], ["Sc", 0.685, 0.2409, 0.9325], ["Ga", 0.9072, 0.0479, 0.7279], ["Ga", 0.207, 0.0187, 0.8397], ["O", 0.1644, 0.8206, 0.6426], ["Sc", 0.1648, 0.157, 0.6702], ["O", 0.7695, 0.7484, 0.796], ["O", 0.5949, 0.5827, 0.744], ["O", 0.1467, 0.5991, 0.859], ["Ga", 0.0219, 0.1457, 0.8298], ["O", 0.8337, 0.6735, 0.9609], ["O", 0.7975, 0.2909, 0.6889], ["Ga", 0.9527, 0.5963, 0.7619], ["O", 0.6045, 0.1362, 0.743], ["O", 0.6662, 0.8257, 0.6418], ["O", 0.1997, 0.5151, 0.9147], ["Ga", 0.6019, 0.7321, 0.8836], ["O", 0.0049, 0.6751, 0.6882], ["O", 0.6793, 0.8943, 0.9567], ["Ga", 0.7746, 0.2523, 0.7297], ["O", 0.8409, 0.2175, 0.9594], ["O", 0.1755, 0.8174, 0.9619], ["O", 0.388, 0.8215, 0.9204], ["Ga", 0.2152, 0.6823, 0.9426], ["Sc", 0.9864, 0.3076, 0.668], ["Sc", 0.4962, 0.8403, 0.7099], ["O", 0.6677, 0.9887, 0.6883], ["O", 0.7244, 0.7461, 0.8524], ["Sc", 0.8424, 0.1587, 0.8844], ["O", 0.329, 0.655, 0.6429], ["Sc", 0.499, 0.6494, 0.6578], ["O", 0.9265, 0.0278, 0.7988], ["O", 0.0674, 0.2598, 0.8633], ["O", 0.1136, 0.4731, 0.6938], ["Sc", 0.0203, 0.3481, 0.9386], ["O", 0.4673, 0.7633, 0.8664], ["O", 0.7697, 0.87, 0.9017], ["O", 0.3251, 0.1571, 0.6438], ["O", 0.8411, 0.8266, 0.6856], ["O", 0.9271, 0.6048, 0.7999], ["O", 0.1396, 0.6564, 0.7475], ["Sc", 0.2968, 0.7825, 0.8821], ["O", 0.8587, 0.6572, 0.6417], ["Sc", 0.9631, 0.5633, 0.8885], ["O", 0.043, 0.5215, 0.9595], ["Sc", 0.4065, 0.6828, 0.8238], ["O", 0.5806, 0.4424, 0.8389], ["Sc", 0.1337, 0.8266, 0.719], ["O", 0.9923, 0.9799, 0.6427], ["O", 0.9939, 0.4802, 0.6443], ["Sc", 0.3948, 0.3964, 0.8192], ["Sc", 0.5015, 0.3337, 0.6688], ["O", 0.4725, 0.1477, 0.6924], ["O", 0.3026, 0.9461, 0.7463], ["O", 0.386, 0.255, 0.7472], ["O", 0.3156, 0.1902, 0.8579], ["Ga", 0.3089, 0.7964, 0.7657], ["Sc", 0.4775, 0.3723, 0.8807], ["O", 0.0557, 0.0396, 0.746], ["Sc", 0.9629, 0.8878, 0.779], ["O", 0.6672, 0.0711, 0.9085], ["Ga", 0.662, 0.1363, 0.6661], ["O", 0.1522, 0.9676, 0.6879], ["O", 0.0613, 0.9448, 0.9063], ["Sc", 0.332, 0.9885, 0.666], ["O", 0.8567, 0.6508, 0.9073], ["O", 0.5407, 0.568, 0.9038], ["O", 0.2439, 0.8847, 0.8542], ["O", 0.1216, 0.9091, 0.806], ["O", 0.817, 0.1427, 0.6433], ["O", 0.9313, 0.6698, 0.8536], ["Ga", 0.9872, 0.8198, 0.6632], ["O", 0.9226, 0.2195, 0.738], ["Sc", 0.1365, 0.1425, 0.8906], ["Sc", 0.9071, 0.8185, 0.8791], ["Sc", 0.0845, 0.441, 0.7348], ["O", 0.509, 0.498, 0.9605], ["O", 0.2925, 0.3344, 0.9023], ["O", 0.4997, 0.4844, 0.6413]]}, "structure_after_r2scan": {"lattice_angstrom": [[9.567, 5.524, 0.0], [-9.567, 5.524, 0.0], [0.0, 0.0, 46.494]], "sites_fractional": [["Ga", 0.9942, 0.4921, 0.6041], ["Ga", 0.1622, 0.8261, 0.603], ["Ga", 0.9974, 0.9935, 0.6031], ["Ga", 0.1616, 0.3249, 0.605], ["Ga", 0.3285, 0.6608, 0.6033], ["Ga", 0.3291, 0.16, 0.6038], ["Ga", 0.4971, 0.4905, 0.6021], ["Ga", 0.6662, 0.8295, 0.6023], ["Ga", 0.4994, 0.9973, 0.6038], ["Ga", 0.6636, 0.3276, 0.6042], ["Ga", 0.8315, 0.6607, 0.6031], ["Ga", 0.8294, 0.1595, 0.603], ["N", 0.1616, 0.6589, 0.5899], ["N", 0.3307, 0.9941, 0.5901], ["N", 0.1641, 0.1613, 0.5899], ["N", 0.3286, 0.4927, 0.5902], ["N", 0.497, 0.8292, 0.59], ["N", 0.4967, 0.3244, 0.5895], ["N", 0.6643, 0.6608, 0.5894], ["N", 0.8322, 0.9957, 0.5893], ["N", 0.665, 0.1628, 0.5897], ["N", 0.8297, 0.4929, 0.5896], ["N", 0.9977, 0.8282, 0.5891], ["N", 0.9968, 0.3273, 0.5902], ["Ga", 0.1658, 0.6655, 0.5478], ["Ga", 0.3332, 0.9995, 0.548], ["Ga", 0.1666, 0.1664, 0.5479], ["Ga", 0.3322, 0.4987, 0.548], ["Ga", 0.4995, 0.8331, 0.5479], ["Ga", 0.4998, 0.3318, 0.5477], ["Ga", 0.6668, 0.666, 0.5475], ["Ga", 0.8336, 0.9998, 0.5475], ["Ga", 0.6666, 0.1666, 0.5478], ["Ga", 0.833, 0.499, 0.5478], ["Ga", 0.9998, 0.8329, 0.5475], ["Ga", 1.0, 0.3328, 0.5481], ["N", 0.0, 0.5, 0.5338], ["N", 0.1667, 0.8333, 0.5338], ["N", 0.0, 0.0, 0.5338], ["N", 0.1667, 0.3333, 0.5338], ["N", 0.3333, 0.6667, 0.5338], ["N", 0.3333, 0.1667, 0.5338], ["N", 0.5, 0.5, 0.5338], ["N", 0.6667, 0.8333, 0.5338], ["N", 0.5, 0.0, 0.5338], ["N", 0.6667, 0.3333, 0.5338], ["N", 0.8333, 0.6667, 0.5338], ["N", 0.8333, 0.1667, 0.5338], ["Ga", 0.0, 0.5, 0.4917], ["Ga", 0.1667, 0.8333, 0.4917], ["Ga", 0.0, 0.0, 0.4917], ["Ga", 0.1667, 0.3333, 0.4917], ["Ga", 0.3333, 0.6667, 0.4917], ["Ga", 0.3333, 0.1667, 0.4917], ["Ga", 0.5, 0.5, 0.4917], ["Ga", 0.6667, 0.8333, 0.4917], ["Ga", 0.5, 0.0, 0.4917], ["Ga", 0.6667, 0.3333, 0.4917], ["Ga", 0.8333, 0.6667, 0.4917], ["Ga", 0.8333, 0.1667, 0.4917], ["N", 0.1667, 0.6667, 0.478], ["N", 0.3333, 1.0, 0.478], ["N", 0.1667, 0.1667, 0.478], ["N", 0.3333, 0.5, 0.478], ["N", 0.5, 0.8333, 0.478], ["N", 0.5, 0.3333, 0.478], ["N", 0.6667, 0.6667, 0.478], ["N", 0.8333, 1.0, 0.478], ["N", 0.6667, 0.1667, 0.478], ["N", 0.8333, 0.5, 0.478], ["N", 0.0, 0.8333, 0.478], ["N", 1.0, 0.3333, 0.478], ["Ga", 0.1667, 0.6667, 0.4359], ["Ga", 0.3333, 1.0, 0.4359], ["Ga", 0.1667, 0.1667, 0.4359], ["Ga", 0.3333, 0.5, 0.4359], ["Ga", 0.5, 0.8333, 0.4359], ["Ga", 0.5, 0.3333, 0.4359], ["Ga", 0.6667, 0.6667, 0.4359], ["Ga", 0.8333, 1.0, 0.4359], ["Ga", 0.6667, 0.1667, 0.4359], ["Ga", 0.8333, 0.5, 0.4359], ["Ga", 0.0, 0.8333, 0.4359], ["Ga", 1.0, 0.3333, 0.4359], ["N", 0.0, 0.5, 0.4221], ["N", 0.1667, 0.8333, 0.4221], ["N", 0.0, 0.0, 0.4221], ["N", 0.1667, 0.3333, 0.4221], ["N", 0.3333, 0.6667, 0.4221], ["N", 0.3333, 0.1667, 0.4221], ["N", 0.5, 0.5, 0.4221], ["N", 0.6667, 0.8333, 0.4221], ["N", 0.5, 0.0, 0.4221], ["N", 0.6667, 0.3333, 0.4221], ["N", 0.8333, 0.6667, 0.4221], ["N", 0.8333, 0.1667, 0.4221], ["Ga", 0.0, 0.5, 0.38], ["Ga", 0.1667, 0.8333, 0.38], ["Ga", 0.0, 0.0, 0.38], ["Ga", 0.1667, 0.3333, 0.38], ["Ga", 0.3333, 0.6667, 0.38], ["Ga", 0.3333, 0.1667, 0.38], ["Ga", 0.5, 0.5, 0.38], ["Ga", 0.6667, 0.8333, 0.38], ["Ga", 0.5, 0.0, 0.38], ["Ga", 0.6667, 0.3333, 0.38], ["Ga", 0.8333, 0.6667, 0.38], ["Ga", 0.8333, 0.1667, 0.38], ["N", 0.1667, 0.6667, 0.3663], ["N", 0.3333, 1.0, 0.3663], ["N", 0.1667, 0.1667, 0.3663], ["N", 0.3333, 0.5, 0.3663], ["N", 0.5, 0.8333, 0.3663], ["N", 0.5, 0.3333, 0.3663], ["N", 0.6667, 0.6667, 0.3663], ["N", 0.8333, 1.0, 0.3663], ["N", 0.6667, 0.1667, 0.3663], ["N", 0.8333, 0.5, 0.3663], ["N", 0.0, 0.8333, 0.3663], ["N", 1.0, 0.3333, 0.3663], ["H", 0.3333, 1.0, 0.3443], ["H", 0.1667, 0.1667, 0.3443], ["H", 0.3333, 0.5, 0.3443], ["H", 0.5, 0.8333, 0.3443], ["H", 0.6667, 0.6667, 0.3443], ["H", 0.6667, 0.1667, 0.3443], ["H", 0.8333, 0.5, 0.3443], ["H", 0.0, 0.8333, 0.3443], ["H", 1.0, 0.3333, 0.3443], ["Ga", 0.0066, 0.5086, 0.999], ["Ga", 0.1693, 0.834, 0.001], ["Ga", 0.996, 0.9984, 0.9987], ["Ga", 0.1699, 0.3396, 0.9995], ["Ga", 0.3374, 0.6683, 0.0009], ["Ga", 0.3356, 0.1718, 0.0068], ["Ga", 0.5036, 0.5066, 0.9999], ["Ga", 0.6686, 0.8459, 0.9974], ["Ga", 0.5069, 0.0148, 0.9987], ["Ga", 0.6743, 0.3441, 0.9997], ["Ga", 0.835, 0.672, 0.0002], ["Ga", 0.835, 0.1791, 0.9986], ["N", 0.1724, 0.6708, 0.0148], ["N", 0.3364, 0.0046, 0.0137], ["N", 0.1651, 0.1677, 0.0128], ["N", 0.3369, 0.5014, 0.0147], ["N", 0.5028, 0.8435, 0.0125], ["N", 0.5037, 0.3391, 0.0141], ["N", 0.6683, 0.6776, 0.0128], ["N", 0.8352, 0.0095, 0.0125], ["N", 0.6703, 0.1766, 0.0142], ["N", 0.8402, 0.508, 0.0141], ["N", 0.0036, 0.8381, 0.0141], ["N", 0.0043, 0.3399, 0.0136], ["Ga", 0.1668, 0.6661, 0.056], ["Ga", 0.334, 0.9987, 0.0563], ["Ga", 0.1641, 0.1666, 0.056], ["Ga", 0.3336, 0.5, 0.0559], ["Ga", 0.501, 0.8348, 0.0549], ["Ga", 0.5027, 0.336, 0.0564], ["Ga", 0.6672, 0.6691, 0.0551], ["Ga", 0.833, 0.0013, 0.0548], ["Ga", 0.6677, 0.168, 0.0556], ["Ga", 0.8352, 0.5013, 0.0556], ["Ga", 0.0001, 0.8337, 0.0556], ["Ga", 0.0001, 0.3343, 0.0552], ["N", 0.0, 0.5, 0.0696], ["N", 0.1667, 0.8333, 0.0696], ["N", 0.0, 0.0, 0.0696], ["N", 0.1667, 0.3333, 0.0696], ["N", 0.3333, 0.6667, 0.0696], ["N", 0.3333, 0.1667, 0.0696], ["N", 0.5, 0.5, 0.0696], ["N", 0.6667, 0.8333, 0.0696], ["N", 0.5, 0.0, 0.0696], ["N", 0.6667, 0.3333, 0.0696], ["N", 0.8333, 0.6667, 0.0696], ["N", 0.8333, 0.1667, 0.0696], ["Ga", 0.0, 0.5, 0.1117], ["Ga", 0.1667, 0.8333, 0.1117], ["Ga", 0.0, 0.0, 0.1117], ["Ga", 0.1667, 0.3333, 0.1117], ["Ga", 0.3333, 0.6667, 0.1117], ["Ga", 0.3333, 0.1667, 0.1117], ["Ga", 0.5, 0.5, 0.1117], ["Ga", 0.6667, 0.8333, 0.1117], ["Ga", 0.5, 0.0, 0.1117], ["Ga", 0.6667, 0.3333, 0.1117], ["Ga", 0.8333, 0.6667, 0.1117], ["Ga", 0.8333, 0.1667, 0.1117], ["N", 0.1667, 0.6667, 0.1255], ["N", 0.3333, 1.0, 0.1255], ["N", 0.1667, 0.1667, 0.1255], ["N", 0.3333, 0.5, 0.1255], ["N", 0.5, 0.8333, 0.1255], ["N", 0.5, 0.3333, 0.1255], ["N", 0.6667, 0.6667, 0.1255], ["N", 0.8333, 1.0, 0.1255], ["N", 0.6667, 0.1667, 0.1255], ["N", 0.8333, 0.5, 0.1255], ["N", 0.0, 0.8333, 0.1255], ["N", 1.0, 0.3333, 0.1255], ["Ga", 0.1667, 0.6667, 0.1676], ["Ga", 0.3333, 1.0, 0.1676], ["Ga", 0.1667, 0.1667, 0.1676], ["Ga", 0.3333, 0.5, 0.1676], ["Ga", 0.5, 0.8333, 0.1676], ["Ga", 0.5, 0.3333, 0.1676], ["Ga", 0.6667, 0.6667, 0.1676], ["Ga", 0.8333, 1.0, 0.1676], ["Ga", 0.6667, 0.1667, 0.1676], ["Ga", 0.8333, 0.5, 0.1676], ["Ga", 0.0, 0.8333, 0.1676], ["Ga", 1.0, 0.3333, 0.1676], ["N", 0.0, 0.5, 0.1813], ["N", 0.1667, 0.8333, 0.1813], ["N", 0.0, 0.0, 0.1813], ["N", 0.1667, 0.3333, 0.1813], ["N", 0.3333, 0.6667, 0.1813], ["N", 0.3333, 0.1667, 0.1813], ["N", 0.5, 0.5, 0.1813], ["N", 0.6667, 0.8333, 0.1813], ["N", 0.5, 0.0, 0.1813], ["N", 0.6667, 0.3333, 0.1813], ["N", 0.8333, 0.6667, 0.1813], ["N", 0.8333, 0.1667, 0.1813], ["Ga", 0.0, 0.5, 0.2234], ["Ga", 0.1667, 0.8333, 0.2234], ["Ga", 0.0, 0.0, 0.2234], ["Ga", 0.1667, 0.3333, 0.2234], ["Ga", 0.3333, 0.6667, 0.2234], ["Ga", 0.3333, 0.1667, 0.2234], ["Ga", 0.5, 0.5, 0.2234], ["Ga", 0.6667, 0.8333, 0.2234], ["Ga", 0.5, 0.0, 0.2234], ["Ga", 0.6667, 0.3333, 0.2234], ["Ga", 0.8333, 0.6667, 0.2234], ["Ga", 0.8333, 0.1667, 0.2234], ["N", 0.1667, 0.6667, 0.2372], ["N", 0.3333, 1.0, 0.2372], ["N", 0.1667, 0.1667, 0.2372], ["N", 0.3333, 0.5, 0.2372], ["N", 0.5, 0.8333, 0.2372], ["N", 0.5, 0.3333, 0.2372], ["N", 0.6667, 0.6667, 0.2372], ["N", 0.8333, 1.0, 0.2372], ["N", 0.6667, 0.1667, 0.2372], ["N", 0.8333, 0.5, 0.2372], ["N", 0.0, 0.8333, 0.2372], ["N", 1.0, 0.3333, 0.2372], ["H", 0.3333, 1.0, 0.2591], ["H", 0.1667, 0.1667, 0.2591], ["H", 0.3333, 0.5, 0.2591], ["H", 0.5, 0.8333, 0.2591], ["H", 0.6667, 0.6667, 0.2591], ["H", 0.6667, 0.1667, 0.2591], ["H", 0.8333, 0.5, 0.2591], ["H", 0.0, 0.8333, 0.2591], ["H", 1.0, 0.3333, 0.2591], ["O", 0.347, 0.4941, 0.8488], ["O", 0.223, 0.3884, 0.7455], ["O", 0.3297, 0.3156, 0.6906], ["Ga", 0.5489, 0.9378, 0.9364], ["O", 0.4428, 0.7762, 0.7506], ["Sc", 0.4062, 0.4393, 0.7257], ["O", 0.174, 0.3409, 0.9601], ["O", 0.6609, 0.3271, 0.6443], ["O", 0.3023, 0.8159, 0.6936], ["O", 0.5631, 0.8323, 0.8057], ["Ga", 0.8101, 0.9584, 0.6661], ["O", 0.435, 0.5579, 0.796], ["O", 0.9695, 0.9605, 0.9599], ["O", 0.6817, 0.3761, 0.9612], ["O", 0.2589, 0.7266, 0.8031], ["Ga", 0.4328, 0.1268, 0.7343], ["O", 0.6622, 0.4916, 0.6923], ["O", 0.1262, 0.287, 0.6441], ["O", 0.3407, 0.649, 0.9621], ["O", 0.8147, 0.0818, 0.8455], ["O", 0.9303, 0.7372, 0.7434], ["O", 0.5956, 0.3476, 0.9076], ["O", 0.7515, 0.8662, 0.7398], ["Sc", 0.0963, 0.7228, 0.8261], ["O", 0.5295, 0.0623, 0.96], ["O", 0.1116, 0.7113, 0.9104], ["O", 0.4853, 0.6568, 0.6993], ["Sc", 0.1938, 0.4525, 0.8749], ["Sc", 0.5836, 0.7233, 0.771], ["Sc", 0.3448, 0.4848, 0.9365], ["Sc", 0.7515, 0.6072, 0.8263], ["Sc", 0.1624, 0.6432, 0.6682], ["O", 0.502, 0.0195, 0.6436], ["Sc", 0.7452, 0.6872, 0.7184], ["O", 0.9595, 0.1442, 0.9151], ["Ga", 0.845, 0.9755, 0.9355], ["O", 0.8798, 0.4283, 0.7436], ["O", 0.8811, 0.3554, 0.9031], ["Sc", 0.1878, 0.21, 0.7643], ["Sc", 0.6708, 0.5266, 0.9354], ["O", 0.0274, 0.0056, 0.8537], ["Sc", 0.8188, 0.4929, 0.6695], ["O", 0.1841, 0.2376, 0.8072], ["O", 0.9627, 0.1129, 0.689], ["Sc", 0.7425, 0.9032, 0.8237], ["Sc", 0.0068, 0.7991, 0.938], ["Sc", 0.6783, 0.2422, 0.9325], ["Ga", 0.896, 0.0423, 0.7277], ["Ga", 0.1976, 0.0195, 0.8396], ["O", 0.1601, 0.8175, 0.6429], ["Sc", 0.1604, 0.1537, 0.6704], ["O", 0.7585, 0.7474, 0.7964], ["O", 0.5847, 0.5755, 0.7449], ["O", 0.1375, 0.5993, 0.8596], ["Ga", 0.0106, 0.1431, 0.8303], ["O", 0.8291, 0.6719, 0.9613], ["O", 0.789, 0.2842, 0.689], ["Ga", 0.9418, 0.5926, 0.7618], ["O", 0.5958, 0.1354, 0.7441], ["O", 0.6634, 0.8223, 0.642], ["O", 0.1947, 0.5177, 0.915], ["Ga", 0.5927, 0.7311, 0.8837], ["O", 0.0005, 0.6704, 0.6883], ["O", 0.6745, 0.8973, 0.9573], ["Ga", 0.7649, 0.2481, 0.7298], ["O", 0.837, 0.2204, 0.96], ["O", 0.1696, 0.8165, 0.962], ["O", 0.3807, 0.8235, 0.9205], ["Ga", 0.2097, 0.6818, 0.9423], ["Sc", 0.9817, 0.3043, 0.668], ["Sc", 0.4895, 0.8351, 0.7104], ["O", 0.6633, 0.9816, 0.6886], ["O", 0.715, 0.7452, 0.8528], ["Sc", 0.835, 0.1607, 0.8845], ["O", 0.326, 0.6532, 0.6433], ["Sc", 0.4956, 0.6463, 0.658], ["O", 0.9168, 0.0251, 0.7992], ["O", 0.0568, 0.2593, 0.8637], ["O", 0.106, 0.4687, 0.6941], ["Sc", 0.0144, 0.3487, 0.9387], ["O", 0.4567, 0.7603, 0.8667], ["O", 0.7605, 0.8675, 0.9022], ["O", 0.3203, 0.1531, 0.6442], ["O", 0.8383, 0.8224, 0.686], ["O", 0.918, 0.6069, 0.7997], ["O", 0.1287, 0.6515, 0.7478], ["Sc", 0.2876, 0.783, 0.8823], ["O", 0.8546, 0.6547, 0.6418], ["Sc", 0.9544, 0.5631, 0.8884], ["O", 0.0391, 0.5221, 0.9599], ["Sc", 0.3954, 0.6783, 0.8241], ["O", 0.5717, 0.4422, 0.8397], ["Sc", 0.1246, 0.8209, 0.7193], ["O", 0.9864, 0.9756, 0.6429], ["O", 0.9893, 0.4764, 0.6445], ["Sc", 0.3843, 0.3912, 0.82], ["Sc", 0.4963, 0.3294, 0.6691], ["O", 0.4615, 0.143, 0.6935], ["O", 0.2928, 0.9408, 0.7468], ["O", 0.3737, 0.2488, 0.7483], ["O", 0.3072, 0.1926, 0.8573], ["Ga", 0.2983, 0.7906, 0.7659], ["Sc", 0.4692, 0.3724, 0.881], ["O", 0.044, 0.0351, 0.7463], ["Sc", 0.9504, 0.8835, 0.779], ["O", 0.6613, 0.072, 0.9091], ["Ga", 0.6605, 0.1273, 0.6664], ["O", 0.1462, 0.9634, 0.6881], ["O", 0.0508, 0.9443, 0.9066], ["Sc", 0.3271, 0.9851, 0.6666], ["O", 0.8499, 0.6512, 0.9076], ["O", 0.5328, 0.5675, 0.9041], ["O", 0.2328, 0.885, 0.8545], ["O", 0.1107, 0.9084, 0.8063], ["O", 0.8137, 0.1387, 0.6432], ["O", 0.9211, 0.6683, 0.8538], ["Ga", 0.9841, 0.8157, 0.6634], ["O", 0.9125, 0.2145, 0.7377], ["Sc", 0.1272, 0.1421, 0.8907], ["Sc", 0.8974, 0.817, 0.8793], ["Sc", 0.0739, 0.4356, 0.7352], ["O", 0.5035, 0.4986, 0.9607], ["O", 0.2836, 0.3333, 0.9027], ["O", 0.4935, 0.4806, 0.6416]]}, "definitions": "The barrier for holes is the channel's valence edge less the insulator's, and that for electrons is the insulator's conduction edge less the channel's. By our own rule, the glass's valence edge passes over one filled level for every 20 anions, which in oxides usually puts it 0.2 to 0.7 eV under the highest, and with nitrogen can put it further. Its conduction edge passes over up to as many empty levels that are spread over fewer than ten atoms.", "run_times": ["r²SCAN and HSE06 on the channel's crystal (4 atoms): 11 s on 16 vCPUs (Intel Xeon).", "melt, quench and vibrations of the glass with PET-MAD, 6 runs (110 atoms): 2,546 to 2,725 s each on 4 vCPUs (Intel Xeon).", "r²SCAN relaxation of the glass in the DFT code, 6 runs (110 atoms): 106 to 721 s each on 16 vCPUs (AMD EPYC, Intel Xeon).", "levels of the glass in the DFT code, once with HSE06 and twice with dielectric-dependent PBE0, 6 runs (110 atoms): 258 to 551 s each on 16 vCPUs (AMD EPYC, Intel Xeon).", "melt and quench of the insulator on the channel with PET-MAD, 10 runs (292 atoms): 1,356 to 5,800 s each on 16 vCPUs (AMD EPYC).", "r²SCAN relaxation of the stack in the DFT code, 10 runs (382 atoms): 330 to 889 s each on 16 vCPUs (AMD EPYC, Intel Xeon)."]}